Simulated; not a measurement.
{"material": "amorphous La₂Hf₂O₇", "defect": "Cl in place of O", "method": "These results are calculated by density functional theory, in the hybrid HSE06 unless a key names another functional. The film is modelled by 6 periodic cells, with no surface, which were chosen from 8 for a low energy and a wide gap. First the learned potential PET-MAD-S 1.6 quenched them from the melt at about 80 K/ps, with springs to keep hot anions from pairing. r²SCAN then aged each by keeping whichever of over 100 local disturbances lowered it, and r²SCAN+rVV10 relaxed it to zero stress. Plain r²SCAN then relaxed its atoms once more. Each site is a random O atom of a cell. The film only relaxes about the defect, and isn't melted or annealed with it, so an impurity that was there during growth may be bonded otherwise. Our plane-wave PAW DFT code relaxed each charge at fixed volume and spin, first in r²SCAN (500 eV) from distorted starts and from the neighbouring charges' structures, and then in HSE06 (450 eV) from the best of those, at Γ. Spin–orbit coupling and zero-point motion are left out. Charged cells have Kumagai and Oba's correction, and vertical levels that of Gake et al., both in our own code, with the film's dielectric constants from perturbation theory in r²SCAN, at Γ in one to three of its cells.", "known_error": "In our tests, mostly on vacancies, H and main-group guests in oxides and nitrides, a site's thermodynamic level in HSE06 moved by 0.05 eV in VASP at the same structures (root mean square), by 0.2 in a cell four times as large, and by 0.2 with 60% more starts, which moved a mean of six sites by 0.1. Most hardly moved, and a few by 1 eV or more. Those starts moved HSE06's vertical levels by 0.4 eV, and formation energies in both HSE06 and r²SCAN by 0.2, apart from two sites in Si₃N₄. Where we compared them, HSE06's gaps of such cells lay from about 1.5 eV under measured ones (SiO₂ and AlN) to about 1 over (Nb₂O₅), so whether a level near an edge is in a real film's gap isn't settled.", "check_against_measurements": "In HSE06, eleven vertical levels in amorphous oxides were 0.9 eV from measured absorption, photoemission and detrapping energies (root mean square), which misses our bar of 0.6, though an absorption also has the attraction that these leave out. The error in a change was 1.2 eV, against 2.1 for predicting none. HSE06's thermodynamic levels in two silicate glasses failed against redox potentials in melts: under 80% of pairs were in order, and changes were worse than predicting none. A melt compensates each charge and these cells don't, and the errors follow the defect's charge, by about 1 eV for each unit.", "definitions": "A level is the Fermi level at which two relaxed charges are equal in energy, whatever barrier lies between them. A vertical level keeps the atoms of its first charge, and has no attraction between electron and hole. Each method's edges are its own highest filled and lowest empty levels of the same cell with nothing added. They can be tail states, and they and the film's own traps can lie on the miscoordinated atoms that a fast quench leaves. U is the level at which a charge gains an electron less that at which it loses one. It is given only at sites where every carrier is on or beside the defect, so its mean needn't be the difference of the mean levels. A carrier counts as spread if under about half of it lies in a sphere of 15 atoms' volume. So small a cell can't hold a shallow, hydrogen-like state. A state with no unpaired electron is spin-restricted. Each method has its own state of each charge, which is the lowest that it found, except that one with a spread carrier has to be 0.7 eV lower to count, and one with a carrier trapped elsewhere 0.5 eV. Charges that weren't tried can be lower, as the film itself can trap further carriers. A bond is any contact within 0.45 Å of the covalent radii's sum that no third atom bridges at over 80°. Formation energies have the Fermi level at the method's own valence edge, and exchange atoms with Cl₂ molecules and O₂ molecules. They leave out what the glass itself gained, where undoing the defect shows a gain. An atom's spin or share is that in its Voronoi cell.", "charges_tried": ["+1", "0", "−1"], "site": "5 of 6", "place_angstrom": [0.25, 3.07, 9.37], "bonds_of_the_O_that_was_there_in_r2scan": "Hf at 2.14, La at 2.36, La at 2.49, La at 3.03 Å", "the_host_cells_atoms_by_number_of_bonds_in_r2scan": {"Hf": {"5": 2, "6": 14, "7": 4}, "La": {"5": 2, "6": 7, "7": 5, "8": 5, "9": 1}, "O": {"3": 24, "4": 44, "5": 2}}, "structure_before_relaxing_made_from_the_r2scan_host": {"lattice_angstrom": [[11.899, -0.365, -0.231], [-0.368, 11.691, 0.046], [-0.236, 0.042, 11.936]], "positions_angstrom": {"Hf1": [4.36, 4.83, 10.42], "Hf2": [-0.36, 4.42, 7.81], "Hf3": [10.73, 1.44, 4.86], "Hf4": [8.72, 1.17, 11.61], "Hf5": [6.65, 6.74, 0.29], "Hf6": [11.74, 10.72, 6.38], "Hf7": [5.4, 2.03, 7.09], "Hf8": [2.79, 7.73, 11.57], "Hf9": [5.61, 8.45, 5.95], "Hf10": [6.0, 10.25, 0.56], "Hf11": [6.5, 5.55, 7.18], "Hf12": [2.76, 11.02, 0.64], "Hf13": [8.7, 8.66, 7.18], "Hf14": [7.12, 3.21, 9.58], "Hf15": [0.74, 11.74, 2.92], "Hf16": [0.23, 8.79, 0.29], "Hf17": [10.09, 6.16, 1.78], "Hf18": [4.62, 1.49, 10.52], "Hf19": [5.5, 7.94, 9.35], "Hf20": [1.85, 5.92, 2.36], "La21": [-0.14, 8.06, 8.84], "La22": [0.71, 4.79, 11.11], "La23": [3.4, 2.8, 1.83], "La24": [7.31, 3.71, 1.19], "La25": [11.99, 7.3, 4.8], "La26": [2.93, 6.33, 7.58], "La27": [9.12, 5.72, 10.31], "La28": [10.98, 2.93, 1.85], "La29": [7.02, 1.03, 3.57], "La30": [3.44, -0.05, 5.24], "La31": [1.87, 1.81, 8.21], "La32": [3.19, 10.28, 8.99], "La33": [7.8, 8.74, 3.3], "La34": [9.36, 0.71, 7.9], "La35": [5.45, 5.25, 4.05], "La36": [9.36, 4.45, 4.96], "La37": [8.66, 9.44, 10.55], "La38": [0.07, 0.48, 10.92], "La39": [1.88, 3.38, 5.0], "La40": [3.7, 8.69, 3.12], "O41": [1.29, 7.78, 7.06], "O42": [9.64, 0.12, 10.1], "O43": [6.62, 1.69, 10.95], "O44": [0.68, 1.42, 6.04], "O45": [7.0, 8.5, 1.05], "O46": [8.78, 3.09, 10.68], "O47": [7.85, 4.75, 8.45], "O48": [10.32, 2.72, 6.73], "O49": [5.09, 5.92, 8.73], "O50": [0.65, 10.6, 4.66], "O51": [2.71, 0.61, 10.42], "O52": [10.71, 8.88, 6.57], "O53": [8.85, 2.06, 4.51], "O54": [3.42, 2.11, 6.47], "O55": [6.28, 10.62, 2.55], "O56": [11.52, 3.2, 4.21], "O57": [5.49, 9.63, 10.47], "O58": [7.5, 9.18, 5.56], "O59": [4.84, 6.54, 6.11], "O60": [4.14, 9.15, 0.79], "O61": [2.59, 5.08, 9.62], "O62": [9.22, 4.46, 2.61], "O63": [2.23, 7.07, 4.05], "O64": [4.69, 6.82, 11.15], "O65": [7.81, 10.96, 0.09], "O66": [1.83, 11.06, 7.26], "O67": [4.22, 9.64, 5.16], "O68": [-0.05, 6.1, 2.98], "O69": [11.06, 9.44, 10.42], "O70": [7.27, 1.94, 8.03], "O71": [8.5, 1.77, 1.54], "O72": [8.41, 5.88, 0.6], "O73": [2.38, 1.5, 3.67], "O74": [8.27, 10.13, 8.27], "O75": [9.85, 11.44, 5.93], "O76": [7.48, 5.72, 5.44], "O77": [6.91, 7.59, 7.59], "O78": [1.32, 3.99, 1.63], "O79": [6.42, 4.71, 10.98], "O80": [11.2, 5.35, 9.08], "O81": [2.66, 5.85, 12.44], "O82": [10.92, 1.37, 0.15], "O83": [5.02, 3.19, 9.2], "O84": [7.24, 7.44, 10.39], "O85": [5.66, 3.89, 6.37], "O86": [4.77, 9.0, 7.75], "O87": [11.01, 5.53, 6.2], "O88": [10.32, 7.76, 0.46], "O89": [5.79, 7.75, 3.93], "O90": [1.85, 9.72, 11.23], "O91": [11.32, 0.68, 3.07], "O92": [0.34, 10.52, 1.32], "O93": [1.78, 7.91, 1.48], "O94": [3.21, 4.65, 3.4], "O95": [5.77, 2.87, 2.82], "O96": [1.49, 4.3, 7.12], "O97": [9.46, 7.66, 8.78], "O98": [2.02, 0.97, 1.05], "O99": [-0.05, 0.22, 8.43], "O100": [5.94, 5.64, 1.81], "O101": [0.79, 7.34, 10.96], "O102": [4.95, 0.15, 0.26], "O103": [3.96, 3.14, 11.55], "O104": [9.7, 7.32, 3.42], "O105": [10.92, 4.94, 0.22], "O106": [3.21, 7.97, 9.54], "O107": [2.75, 10.79, 2.68], "O108": [4.66, 0.71, 8.61], "O109": [5.71, 0.85, 5.55], "Cl110": [0.25, 3.07, 9.37]}}, "gap_in_hse06_ev": 5.45, "gap_in_r2scan_ev": 4.37, "levels": [{"charges": "+1/0", "above_valence_edge_in_hse06_ev": 4.74, "below_conduction_edge_in_hse06_ev": 0.71, "above_valence_edge_in_r2scan_ev": 3.84, "notes_on_hse06": ["Here a carrier lies mainly on the film's atoms beyond the defect's first neighbours at charge 0, in a trap that the film has anyway or that the defect made."]}, {"charges": "0/−1", "above_valence_edge_in_hse06_ev": 4.91, "below_conduction_edge_in_hse06_ev": 0.54, "above_valence_edge_in_r2scan_ev": 4.11, "notes_on_hse06": ["Here a carrier lies mainly on the film's atoms beyond the defect's first neighbours at charge 0 and −1, in a trap that the film has anyway or that the defect made."]}], "states_in_hse06": [{"charge": "+1", "unpaired_electrons": 0, "lowest_of_the_charges_tried_at_fermi_levels": "below 4.74 eV", "formation_energy_in_hse06_ev": -1.83, "formation_energy_in_r2scan_ev": -1.09, "correction_included_in_hse06_ev": 0.15, "bonds_of_the_added_Cl": "Hf at 2.77, La at 2.85, La at 2.92, La at 2.92, La at 3.24 Å", "other_minima": [{"uncorrected_energy_over_this_in_hse06_ev": 0.27, "unpaired_electrons": 0}], "unpaired_electrons_tried_in_either_method": [0], "starts": {"HSE06": 3, "r²SCAN": 10}, "largest_force_ev_per_angstrom": 0.033, "relaxed_positions_of_atoms_that_moved_over_0.15_angstrom": {"Hf2": [-0.46, 4.71, 7.54], "La22": [0.78, 5.05, 11.19], "La31": [1.94, 1.67, 8.16], "La36": [9.25, 4.47, 4.78], "La38": [0.1, 0.37, 11.03], "O41": [1.18, 7.65, 7.05], "O51": [2.64, 0.72, 10.33], "O82": [10.89, 1.24, 0.25], "O87": [10.85, 5.66, 5.99], "Cl110": [-0.27, 2.9, 9.62]}}, {"charge": "0", "unpaired_electrons": 1, "carriers": "some trapped elsewhere in the film", "lowest_of_the_charges_tried_at_fermi_levels": "above 4.74 eV and below 4.91 eV", "formation_energy_in_hse06_ev": 2.9, "formation_energy_in_r2scan_ev": 2.76, "bonds_of_the_added_Cl": "Hf at 2.78, La at 2.86, La at 2.91, La at 2.93, La at 3.21 Å", "atoms_with_most_spin": [{"atom": "Hf20", "spin": 0.27, "from_the_added_atom_angstrom": 6.0, "bonds": "O at 2.06, O at 2.11, O at 2.12, O at 2.17, O at 2.18, O at 2.21 Å"}, {"atom": "La40", "spin": 0.21, "from_the_added_atom_angstrom": 8.8, "bonds": "O at 2.32, O at 2.36, O at 2.38, O at 2.42, O at 2.44, O at 2.64 Å"}, {"atom": "La35", "spin": 0.12, "from_the_added_atom_angstrom": 8.4, "bonds": "O at 2.28, O at 2.39, O at 2.46, O at 2.50, O at 2.54, O at 2.85, O at 2.88 Å"}], "other_minima": [{"uncorrected_energy_over_this_in_hse06_ev": 0.11, "unpaired_electrons": 1}, {"uncorrected_energy_over_this_in_hse06_ev": 0.2, "unpaired_electrons": 1}, {"uncorrected_energy_over_this_in_hse06_ev": 0.28, "unpaired_electrons": 1}], "unpaired_electrons_tried_in_either_method": [1], "starts": {"HSE06": 5, "r²SCAN": 18}, "largest_force_ev_per_angstrom": 0.041, "relaxed_positions_of_atoms_that_moved_over_0.15_angstrom": {"Hf2": [-0.49, 4.71, 7.5], "La22": [0.78, 5.04, 11.16], "La35": [5.35, 5.37, 3.96], "La36": [9.2, 4.46, 4.76], "La38": [0.12, 0.37, 11.03], "O41": [1.16, 7.59, 7.06], "O51": [2.63, 0.75, 10.31], "O61": [2.59, 4.92, 9.55], "O62": [9.29, 4.41, 2.47], "O68": [0.01, 6.24, 2.83], "O80": [11.24, 5.43, 8.94], "O82": [10.9, 1.24, 0.24], "O87": [10.81, 5.65, 5.96], "O100": [6.13, 5.62, 1.83], "Cl110": [-0.3, 2.89, 9.6]}}, {"charge": "−1", "unpaired_electrons": 0, "carriers": "some trapped elsewhere in the film", "lowest_of_the_charges_tried_at_fermi_levels": "above 4.91 eV", "formation_energy_in_hse06_ev": 7.81, "formation_energy_in_r2scan_ev": 6.86, "correction_included_in_hse06_ev": 0.05, "bonds_of_the_added_Cl": "Hf at 2.77, La at 2.89, La at 2.90, La at 2.96, La at 3.26 Å", "trapped_pairs": [{"what": "a pair of electrons", "mainly_on": [{"atom": "Hf16", "share": 0.2, "from_the_added_atom_angstrom": 6.4, "bonds": "O at 2.03, O at 2.05, O at 2.08, O at 2.12, O at 2.13, O at 2.57 Å"}, {"atom": "Hf17", "share": 0.19, "from_the_added_atom_angstrom": 5.8, "bonds": "O at 2.09, O at 2.10, O at 2.13, O at 2.15, O at 2.15, O at 2.22 Å"}, {"atom": "Hf20", "share": 0.16, "from_the_added_atom_angstrom": 5.9, "bonds": "O at 2.02, O at 2.04, O at 2.20, O at 2.23, O at 2.23, O at 2.35 Å"}]}], "other_minima": [{"uncorrected_energy_over_this_in_hse06_ev": 0.13, "unpaired_electrons": 2}, {"uncorrected_energy_over_this_in_hse06_ev": 0.25, "unpaired_electrons": 2}, {"uncorrected_energy_over_this_in_hse06_ev": 0.29, "unpaired_electrons": 2, "carriers": "some away from the defect"}, {"uncorrected_energy_over_this_in_hse06_ev": 0.32, "unpaired_electrons": 0}], "unpaired_electrons_tried_in_either_method": [0, 2], "starts": {"HSE06": 5, "r²SCAN": 32}, "largest_force_ev_per_angstrom": 0.033, "relaxed_positions_of_atoms_that_moved_over_0.15_angstrom": {"Hf2": [-0.5, 4.7, 7.6], "Hf12": [2.78, 10.9, 0.83], "Hf16": [0.24, 8.64, 0.42], "Hf17": [10.26, 6.21, 1.64], "Hf20": [1.62, 6.13, 2.35], "La22": [0.73, 5.13, 11.27], "La36": [9.31, 4.45, 4.74], "La38": [0.15, 0.3, 11.05], "O41": [1.19, 7.62, 7.08], "O51": [2.61, 0.84, 10.25], "O63": [2.07, 7.24, 4.0], "O68": [-0.16, 5.92, 3.26], "O82": [10.91, 1.18, 0.29], "O87": [10.8, 5.66, 6.07], "O88": [10.18, 7.72, 0.18], "O90": [1.99, 9.83, 11.2], "O93": [2.01, 8.11, 1.47], "O101": [0.9, 7.47, 10.93], "O104": [9.73, 7.45, 3.24], "O105": [10.76, 4.77, 0.12], "O107": [2.78, 10.77, 2.85], "Cl110": [-0.24, 2.91, 9.69]}}]}